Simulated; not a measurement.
{"formula": "Na3CaCe2S6", "space_group": "C2/m", "property": "band gap", "method": {"name": "HSE06, without phonons or spin–orbit coupling", "program": "dft", "known_error": "We have no test on such magnets, and in our tests on 44 magnetic insulators of 3d metals HSE06 missed the measured gap by 0.7 eV on average."}, "notes": ["Whether the gap is direct is judged in the zone of the magnetic cell, which is twice as large as the crystal's primitive cell and folds its bands.", "The remaining notes are on the crystal's structure and ground state.", "r²SCAN leaves the 4f electron of trivalent Ce at the Fermi level, which can make an insulator a metal. A partly filled 4f shell has several states in r²SCAN, and a calculation can end in one that is up to 0.1 eV per atom above the lowest.", "r²SCAN can give a metal moments that are too large, or that the real one lacks, and can choose the wrong order."], "caution": "Some of these results are doubtful; see the notes after them.", "structure": {"cell": {"a": 7.085, "b": 12.265, "c": 6.994, "beta": 109.76}, "sites": [["Na", "2a", 0, 0, 0], ["Na", "4g", 0, 0.3353, 0], ["Ca", "2d", 0, 0.5, 0.5], ["Ce", "4h", 0, 0.1671, 0.5], ["S", "4i", 0.237, 0, 0.7321], ["S", "8j", 0.2472, 0.3297, 0.7307]], "relaxed_in": "r²SCAN", "starting_structure": "a calculated one from the Alexandria database"}, "values": {"band_gap_eV": 0.32, "gap_type": "direct", "least_direct_gap_eV": 0.32, "sizes_of_the_largest_moments_within_atomic_spheres_μB": {"Ce": 0.62}}, "ground_state": {"method": "r²SCAN", "program": "dft", "energy_above_hull_meV_per_atom": 0, "band_gap_eV": 0.0, "magnetic_order": "antiferromagnetic", "kind_of_order_is_decided_in_this_method": false}, "notes_on_the_results": {"notes": ["HSE06's state is the lower of two that were found with the d or f orbitals filled differently, by 11 meV per atom.", "The remaining notes are on the crystal's structure and ground state.", "The magnetic order is undecided, since the states that were compared may fill their orbitals differently.", "The ground state's Fermi level lies less than 0.1 eV above a gap of about 1.3 eV, with 2 electrons between them for every 24 atoms, and less than 0.1 eV below a gap of about 0.6 eV, with 2 holes between them for every 24 atoms."]}, "run_times": {"this_property": ["HSE06 single point with band energies, 3 runs (24 atoms, 24 k-points, spin-polarised): from 69 min to 3.6 h (both of those: bands at 5 k-points) on 32 vCPUs (Intel Xeon), summing to 8.0 h.", "PBEsol+U single point, 2 runs (24 atoms, 4 k-points, spin-polarised): 52 s to 2.3 min each on 4 vCPUs (Intel Xeon).", "PBEsol+U search for the lowest filling of the orbitals (24 atoms, 4 k-points, spin-polarised, light settings): 6.4 min on 4 vCPUs (Intel Xeon).", "Together these used 257 vCPU-hours."]}}